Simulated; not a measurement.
{"material": "amorphous SiO₂/largely crystalline HfO₂ with an oxide layer of 50% Sn and 50% Te", "family": "dipole layers between amorphous silica and largely crystalline hafnia", "design": {"dopant": "Sn", "codopant": "Te", "share": 50}, "added_cations_1e14_per_cm2": {"Sn": 3.63, "Te": 3.63}, "method": "Learned potentials made this structure. NEP89 quenched the two films, and PET-MAD relaxed them, and then, with every mass set to 25 u, melted the middle of the stack at 5000 K, held it at 3200 K for 4.5 ps, cooled it to 1400 K in 9 ps and then to 100 K, and relaxed it. r²SCAN at 500 eV (PAW, Γ point, dipole correction) then relaxed it for up to 12 steps, towards 0.12 eV/Å. Atoms tagged 0 stayed where the potentials put them, and those tagged 2 moved as one body. The undoped stacks' and crystalline oxides' values were calculated beforehand in the DFT code, with the same PAW files. A threshold shift is the vacuum step of a blank, which is the same stack with a layer of HfO₂, less this stack's.", "check_against_measurements": "This method missed its check: for six elements, differences between mean shifts were 0.32 V off, where 0.25 was allowed and predicting no change gives 0.44. That supports a large change's direction, and not its size. The other quantities are unchecked. No measured shift was compared for Sn. No measured shift was compared for Te.", "limits": "There is no silicon channel, gate metal or fixed charge, and the layer was put at the interface by hand. The potentials have no explicit long-range electrostatics. PET-MAD's energies favour large dipoles more than r²SCAN's do, so it probably exaggerates differences between layers. The slab's free faces can set its gap. The melt's height is fixed by an assumed volume for each oxide, which the added thickness mostly repeats.", "note": "This is one small glass. Its step scatters from glass to glass by 0.6 to 1.2 V, depending on the layer, so only the mean of many is a prediction. A state's shares are as the DFT code divides it among the atoms, and another division would give other shares.", "zero_of_the_shifts": "The blank only adds HfO₂ to HfO₂, which should shift nothing, yet its vacuum step lies 0.26 ± 0.05 V from that of the stack with no layer, for an unknown cause. So the zero of these shifts is unsure by about that much, and those from the blank were mostly more negative than the measured ones.", "threshold_shift_of_all_cells_V": {"mean": -0.39, "standard_error": 0.078, "cells": 126, "mean_from_the_stack_with_no_layer": -0.134}, "r2SCAN": {"vacuum_step_hafnia_less_silica_eV": -0.784, "slab_gap_eV": 3.038, "highest_filled_state_shares": {"O": 0.94, "Si": 0.0, "Hf": 0.05, "Sn": 0.0, "Te": 0.0}, "lowest_empty_state_shares": {"O": 0.51, "Si": 0.04, "Hf": 0.05, "Sn": 0.16, "Te": 0.25}, "threshold_shift_V": -1.219, "largest_force_left_eV_per_angstrom": 0.049, "dopants": {"Sn": {"effective_coordination_number": 4.66, "oxygen_bond_angstrom": 1.997, "share_of_its_oxygens_on_Si": 0.41, "share_of_its_oxygens_on_Hf": 0.53}, "Te": {"effective_coordination_number": 3.27, "oxygen_bond_angstrom": 1.919, "share_of_its_oxygens_on_Si": 0.31, "share_of_its_oxygens_on_Hf": 0.54}}, "Si_O_Si_bridges": 41, "oxygens_on_one_Si": 15, "O_O_bonds": 0}, "structure_from_the_learned_potentials": {"cell_angstrom": [10.5, 10.5, 30.0], "elements": "O O Si O Si Si Si O O O O Si O O O O O O O Si O Si O Si O Si Si O O Si O Si O O O O O Si O O Si O Si Si O O Si O O O O Si Si O O O Si O Si O O O O O O O O Si O Si Si O Hf O O Hf O Hf O O Hf O Hf O O O O O Hf Hf O O Hf O O O O Hf O O Hf O O O O O O O Hf Hf O O O O Hf O Hf O Hf Hf O O Hf Hf Hf O O Hf O O Hf O Hf O O O O Hf O Hf O O O O Sn O Te O O Te O O O Te O O O O Sn Sn O O Sn O O Te O O", "tags": "011100011011011010010101011011011011110001000101111110110001100010011101221111111222212112211211212112111122122121222221122211212222211122112121111111111111111111111111", "positions_angstrom": [[1.367, 3.552, 9.06], [0.162, 6.647, 19.154], [6.929, 4.802, 9.532], [5.461, 4.418, 12.83], [2.68, 0.043, 7.265], [1.785, 3.06, 7.564], [7.221, 2.867, 5.949], [4.361, 9.442, 13.028], [8.724, 8.907, 10.855], [1.906, 1.447, 7.497], [6.334, 10.129, 11.429], [4.027, 8.03, 12.301], [5.672, 4.278, 8.652], [3.01, 6.332, 19.304], [7.612, 6.048, 12.921], [3.459, 10.0, 8.611], [2.002, 0.861, 13.169], [0.466, 3.497, 6.639], [2.461, 7.602, 8.591], [0.692, 10.412, 13.338], [6.526, 1.433, 5.548], [10.404, 5.499, 15.252], [8.234, 2.994, 7.301], [7.677, 10.109, 10.515], [9.153, 5.465, 6.571], [6.158, 5.782, 12.252], [8.571, 2.555, 11.095], [6.089, 9.77, 6.782], [8.398, 1.043, 10.559], [5.196, 0.2, 12.435], [8.081, 5.749, 8.89], [10.346, 9.014, 10.847], [1.739, 1.292, 10.465], [5.876, 3.805, 6.162], [10.338, 4.149, 19.197], [1.008, 8.924, 13.905], [6.233, 5.734, 10.658], [1.149, 2.834, 10.484], [10.291, 7.312, 7.884], [7.688, 7.738, 7.359], [4.943, 3.433, 7.473], [10.116, 2.999, 10.926], [8.811, 6.591, 7.692], [9.366, 3.856, 6.419], [3.839, 0.305, 6.117], [3.798, 8.35, 10.741], [5.399, 0.698, 6.514], [2.194, 3.202, 11.753], [9.945, 1.547, 18.979], [8.139, 2.62, 12.652], [5.25, 7.055, 12.644], [1.139, 7.523, 13.078], [8.324, 3.475, 16.058], [5.242, 8.067, 8.572], [7.616, 3.537, 10.254], [10.129, 0.611, 14.343], [3.756, 8.474, 9.143], [8.5, 3.417, 5.029], [6.584, 8.789, 7.949], [5.826, 1.063, 13.641], [2.732, 7.29, 12.897], [1.533, 9.385, 6.969], [3.312, 3.668, 7.262], [7.314, 9.8, 8.998], [4.162, 1.211, 11.671], [0.505, 9.265, 9.361], [5.182, 1.82, 7.704], [1.83, 0.264, 20.206], [0.446, 7.694, 11.609], [2.602, 1.583, 11.838], [1.046, 8.33, 8.147], [0.118, 10.256, 11.844], [8.52, 9.655, 23.436], [5.022, 0.59, 24.964], [6.992, 1.446, 19.274], [10.024, 7.763, 17.455], [1.609, 9.449, 21.118], [4.817, 5.307, 19.658], [4.919, 6.807, 21.112], [1.278, 1.492, 21.084], [10.302, 2.856, 20.811], [10.267, 5.523, 23.155], [1.515, 4.404, 23.44], [3.27, 0.267, 23.152], [3.268, 5.514, 23.145], [0.378, 5.781, 16.829], [10.27, 0.272, 23.144], [9.409, 6.992, 15.492], [1.528, 5.158, 18.47], [6.769, 6.99, 24.537], [1.517, 0.589, 24.965], [3.647, 9.094, 18.928], [5.243, 0.307, 19.55], [1.515, 3.031, 24.914], [8.639, 1.606, 21.158], [4.845, 4.132, 21.328], [5.014, 3.032, 24.918], [3.91, 2.959, 17.322], [3.267, 2.988, 22.958], [8.543, 9.385, 21.336], [6.929, 2.791, 20.844], [8.516, 5.842, 24.971], [1.026, 4.135, 14.992], [8.441, 6.867, 20.794], [9.763, 9.022, 19.122], [1.57, 3.981, 21.295], [10.268, 8.245, 22.958], [6.768, 8.244, 22.954], [6.599, 7.994, 20.726], [10.269, 6.993, 24.543], [5.019, 5.841, 24.96], [5.013, 9.373, 21.226], [10.27, 2.996, 22.957], [2.846, 5.044, 16.792], [3.27, 6.987, 24.533], [3.269, 8.24, 22.949], [10.27, 1.739, 24.538], [6.77, 0.271, 23.147], [6.77, 1.737, 24.542], [3.26, 2.736, 20.966], [8.707, 4.153, 21.292], [8.52, 0.589, 24.964], [1.519, 9.654, 23.436], [3.269, 1.737, 24.542], [10.242, 7.914, 20.823], [5.224, 1.719, 21.036], [8.518, 8.284, 24.91], [3.168, 7.831, 20.795], [5.018, 8.282, 24.907], [8.521, 3.031, 24.912], [5.018, 4.399, 23.439], [6.77, 5.518, 23.148], [8.519, 4.406, 23.442], [9.107, 4.508, 15.055], [1.342, 10.468, 18.719], [6.818, 9.439, 19.328], [1.521, 8.283, 24.909], [5.02, 9.653, 23.436], [4.736, 1.31, 17.85], [8.522, 0.136, 19.709], [1.521, 5.842, 24.966], [6.832, 4.504, 19.718], [6.764, 2.992, 22.961], [1.471, 7.021, 21.324], [7.795, 7.286, 14.422], [6.834, 3.266, 15.407], [0.656, 1.204, 17.403], [8.027, 4.291, 17.423], [5.209, 4.518, 17.635], [8.464, 0.189, 15.215], [3.343, 3.781, 19.199], [9.154, 9.629, 16.599], [9.032, 2.048, 16.262], [3.146, 9.086, 17.045], [0.589, 6.266, 13.899], [8.061, 9.162, 13.966], [2.505, 0.258, 16.482], [1.492, 8.209, 17.096], [8.715, 5.325, 19.499], [6.437, 2.914, 13.563], [6.311, 6.794, 15.602], [3.731, 3.076, 15.246], [6.669, 5.849, 17.281], [1.764, 2.723, 17.694], [8.353, 6.718, 18.013], [2.817, 4.698, 14.92], [3.292, 0.881, 20.047], [5.938, 6.86, 18.88]]}, "structure_after_r2SCAN": {"cell_angstrom": [10.5, 10.5, 30.0], "elements": "O O Si O Si Si Si O O O O Si O O O O O O O Si O Si O Si O Si Si O O Si O Si O O O O O Si O O Si O Si Si O O Si O O O O Si Si O O O Si O Si O O O O O O O O Si O Si Si O Hf O O Hf O Hf O O Hf O Hf O O O O O Hf Hf O O Hf O O O O Hf O O Hf O O O O O O O Hf Hf O O O O Hf O Hf O Hf Hf O O Hf Hf Hf O O Hf O O Hf O Hf O O O O Hf O Hf O O O O Sn O Te O O Te O O O Te O O O O Sn Sn O O Sn O O Te O O", "tags": "011100011011011010010101011011011011110001000101111110110001100010011101221111111222212112211211212112111122122121222221122211212222211122112121111111111111111111111111", "positions_angstrom": [[1.367, 3.552, 9.06], [0.92, 6.786, 19.166], [6.957, 4.769, 9.54], [5.722, 4.637, 13.07], [2.68, 0.043, 7.265], [1.785, 3.06, 7.564], [7.221, 2.867, 5.949], [4.457, 9.537, 13.01], [8.789, 8.933, 10.873], [1.906, 1.447, 7.497], [6.443, 10.204, 11.477], [4.218, 8.114, 12.278], [5.672, 4.278, 8.652], [3.731, 6.419, 19.352], [7.906, 6.216, 12.866], [3.459, 10.0, 8.611], [2.176, 0.894, 13.11], [0.466, 3.497, 6.639], [2.461, 7.602, 8.591], [0.876, 10.441, 13.303], [6.526, 1.433, 5.548], [10.975, 5.513, 15.263], [8.234, 2.994, 7.301], [7.743, 10.134, 10.508], [9.153, 5.465, 6.571], [6.412, 5.909, 12.311], [8.6, 2.565, 11.11], [6.089, 9.77, 6.782], [8.492, 1.05, 10.546], [5.315, 0.308, 12.473], [8.081, 5.749, 8.89], [10.411, 9.04, 10.868], [1.843, 1.324, 10.449], [5.876, 3.805, 6.162], [11.067, 4.275, 19.256], [1.226, 8.951, 13.846], [6.337, 5.662, 10.732], [1.19, 2.847, 10.5], [10.291, 7.312, 7.884], [7.688, 7.738, 7.359], [4.943, 3.433, 7.473], [10.168, 2.987, 10.988], [8.811, 6.591, 7.692], [9.366, 3.856, 6.419], [3.839, 0.305, 6.117], [3.868, 8.41, 10.735], [5.399, 0.698, 6.514], [2.277, 3.255, 11.708], [10.701, 1.649, 19.005], [8.066, 2.693, 12.621], [5.508, 7.221, 12.592], [1.358, 7.549, 13.016], [8.899, 3.457, 16.077], [5.242, 8.067, 8.572], [7.695, 3.487, 10.15], [10.389, 0.677, 14.344], [3.756, 8.474, 9.143], [8.5, 3.417, 5.029], [6.584, 8.789, 7.949], [5.908, 1.13, 13.725], [2.954, 7.308, 12.867], [1.533, 9.385, 6.969], [3.312, 3.668, 7.262], [7.314, 9.8, 8.998], [4.318, 1.339, 11.669], [0.505, 9.265, 9.361], [5.182, 1.82, 7.704], [2.571, 0.354, 20.235], [0.597, 7.734, 11.582], [2.74, 1.658, 11.792], [1.046, 8.33, 8.147], [0.22, 10.286, 11.844], [9.274, 9.746, 23.487], [5.776, 0.681, 25.014], [7.725, 1.537, 19.328], [10.677, 7.853, 17.467], [2.346, 9.543, 21.145], [5.521, 5.394, 19.704], [5.654, 6.886, 21.167], [2.015, 1.58, 21.111], [11.053, 2.957, 20.869], [11.021, 5.614, 23.205], [2.269, 4.495, 23.491], [4.024, 0.358, 23.202], [4.022, 5.605, 23.196], [1.056, 5.882, 16.798], [11.024, 0.363, 23.194], [9.864, 6.925, 15.59], [2.22, 5.306, 18.503], [7.523, 7.081, 24.587], [2.271, 0.68, 25.015], [4.363, 9.178, 18.938], [5.985, 0.399, 19.59], [2.269, 3.122, 24.965], [9.385, 1.718, 21.191], [5.584, 4.208, 21.361], [5.768, 3.123, 24.969], [4.618, 3.056, 17.37], [4.021, 3.079, 23.009], [9.334, 9.505, 21.379], [7.662, 2.877, 20.895], [9.27, 5.934, 25.021], [1.808, 4.328, 14.948], [9.184, 6.981, 20.86], [10.492, 9.121, 19.137], [2.316, 4.066, 21.346], [11.022, 8.336, 23.008], [7.522, 8.335, 23.004], [7.317, 8.074, 20.776], [11.023, 7.084, 24.593], [5.773, 5.932, 25.01], [5.755, 9.455, 21.255], [11.024, 3.087, 23.007], [3.563, 5.14, 16.868], [4.024, 7.078, 24.584], [4.023, 8.331, 23.0], [11.024, 1.83, 24.589], [7.524, 0.362, 23.197], [7.524, 1.828, 24.592], [4.004, 2.815, 21.021], [9.45, 4.252, 21.35], [9.274, 0.68, 25.015], [2.273, 9.745, 23.486], [4.023, 1.828, 24.593], [10.988, 8.033, 20.865], [5.966, 1.794, 21.087], [9.272, 8.375, 24.96], [3.902, 7.916, 20.854], [5.772, 8.373, 24.958], [9.275, 3.122, 24.963], [5.772, 4.49, 23.49], [7.524, 5.61, 23.199], [9.273, 4.497, 23.492], [9.814, 4.37, 15.074], [2.088, 10.573, 18.74], [7.565, 9.524, 19.381], [2.275, 8.374, 24.959], [5.774, 9.744, 23.486], [5.455, 1.422, 17.887], [9.265, 0.231, 19.752], [2.275, 5.933, 25.016], [7.575, 4.598, 19.769], [7.518, 3.083, 23.012], [2.205, 7.119, 21.367], [8.31, 7.304, 14.443], [7.394, 3.292, 15.462], [1.374, 1.275, 17.428], [8.712, 4.344, 17.411], [5.912, 4.592, 17.716], [8.866, 0.21, 15.394], [4.041, 3.838, 19.235], [9.739, 9.65, 16.657], [9.494, 1.984, 16.368], [3.828, 9.176, 17.075], [0.818, 6.276, 13.802], [8.483, 9.198, 14.1], [3.21, 0.351, 16.519], [2.165, 8.325, 17.107], [9.44, 5.419, 19.606], [6.492, 2.993, 13.794], [6.887, 6.751, 15.672], [4.545, 3.328, 15.2], [7.399, 5.899, 17.36], [2.47, 2.798, 17.633], [9.076, 6.766, 18.123], [3.553, 4.964, 14.998], [4.038, 0.957, 20.103], [6.648, 6.943, 18.924]]}, "run_times": ["melt and quench of 2 cells with the learned potential PET-MAD, 64 runs (168 atoms): 2,907 to 5,144 s each on 4 vCPUs (AMD EPYC).", "r²SCAN relaxation, 128 runs (168 atoms): 144 to 926 s each on 16 vCPUs (AMD EPYC, Intel Xeon).", "HSE06 single point, 4 runs (168 atoms): 432 to 620 s each on 16 vCPUs (AMD EPYC)."]}